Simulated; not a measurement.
{"formula": "Hf2VAl", "space_group": "P4/mmm", "property": "magnetic ground state among collinear orders", "method": {"name": "r²SCAN", "program": "dft", "known_error": "On metals of V to Ni other than oxides and halides in our tests, it told rightly whether a magnet has a net moment or is an antiferromagnet in 82 of 96, made strong magnets' net moments 14% too large on average, and gave moments to 13 of 22 that have no magnetic order. Its competing phases and elements may have used any of our builds. Put on one zero, their energies agreed within 0.13 meV per atom in nine of ten, but about one magnetic run in fifty ended in another state."}, "notes": ["The moments are spins alone, and a site's is that within a sphere whose radius is about 0.4 of its atom's shortest bond.", "The values with spin–orbit coupling rest on a further run, with no atom moved and the spins started along c. All the others leave it out.", "Moments that are too large can reverse the polarisation's sign, as they do in iron.", "In our tests r²SCAN made most magnetic metals' net moments too large, a few by over half. A weak moment can be several times too large, and even a large one may not be real."], "caution": "Some of these results are doubtful; see the notes after them.", "structure": {"cell": {"a": 3.378, "c": 6.508}, "sites": [["Hf", "2g", 0, 0, 0.2425], ["V", "1c", 0.5, 0.5, 0], ["Al", "1d", 0.5, 0.5, 0.5]], "relaxed_in": "r²SCAN", "starting_structure": "a calculated one from the Alexandria database"}, "values": {"magnetic_order": "ferromagnetic", "kind_of_order_is_decided_in_this_method": true, "net_moment_μB_per_formula_unit": 1.84, "magnetisation_T": 0.29, "site_moments_μB": {"Hf": -0.04, "V": 1.82}, "spin_polarisation_at_fermi_level_percent": -67, "with_spin_orbit": {"sizes_of_spin_moments_μB": {"V": 1.81}, "net_spin_moment_μB_per_formula_unit": 1.84}, "without_it_on_the_same_k_points": {"sizes_of_spin_moments_μB": {"V": 1.82}, "net_spin_moment_μB_per_formula_unit": 1.84}, "list_of_orders": [{"order": "parallel spins", "energy_meV_per_magnetic_atom": 0}, {"order": "spins opposed in none of the V–V pairs at 3.38 Å and all at 6.51 Å", "energy_meV_per_magnetic_atom": 14.3}, {"order": "spins opposed in 1/4 of the V–V pairs at 3.38 Å and none at 6.51 Å", "energy_meV_per_magnetic_atom": 35}, {"order": "spins opposed in all of the V–V pairs at 3.38 Å and all at 6.51 Å", "energy_meV_per_magnetic_atom": 48}]}, "ground_state": {"method": "r²SCAN", "program": "dft", "energy_above_hull_meV_per_atom": 25}, "notes_on_the_results": {"notes": ["By their coarse meshes of k-points, the list's energies can be several meV off.", "The polarisation is averaged over about 0.1 eV, and is negative since it favours the minority spin.", "This is the lowest state found from eight collinear starts. The list's distances and energies, per V, are from rougher runs with fewer k-points, on the structure relaxed from parallel spins. With the two compared states relaxed and with the full k-points, the best other state lies 12.7 meV per V higher. The list leaves out further states, from +62 up."]}}